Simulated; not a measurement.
{"formula": "HfO2", "space_group": "Pnma", "property": "orbital make-up of the electronic states", "method": {"name": "r²SCAN, with Löwdin's projections of the states", "program": "our DFT code", "known_error": "In our tests on 61 crystals, our DFT code and VASP agreed within 0.05 eV on a centre and 1 point on a share nine times in ten, but another choice of orbitals often changes a share by 10 to 60% of itself, and typically moves a centre by 0.1 eV, or by 0.3 for an early metal's d and 0.7 for a metal's p."}, "notes": ["Our DFT code projects the states on free atoms' orbitals, made orthogonal by Löwdin's method, and our own script averages over energy, so counts and shares are approximate.", "A shell's centre is the mean energy of the middle 80% of its filled states, over all its element's atoms, and its marks are the means around their 10% and 90% points. Its count includes its share of the bonds, so a formally empty shell has one too.", "What a shell has below the lowest energy that is counted, as in the 2s bands of N, O and F, is left out, so its count can be short.", "Energies are from the valence-band top, and states are counted down to −12 eV. A shell may have gaps between its marks, so its centre is a mean and needn't be a level. Weight in a distant band can pull a mark far out, and the centre too.", "The shares of the highest filled and the lowest empty state are means over any states that are degenerate with them. Those within 0.3 eV can differ, since a flatter band nearby can outweigh that state.", "The rest of the states lies in shells that aren't named, such as most elements' outer s, or in no orbital, as between the atoms. Most metals' empty p shells aren't projected on, so their neighbours' counts and shares take in part of that weight.", "These states are calculated without spin–orbit coupling, which would split Hf 5d.", "The remaining notes are on the crystal's structure and ground state.", "The gap in r²SCAN is typically 20 to 30% too narrow, by our tests."], "structure": {"cell": {"a": 5.541, "b": 3.317, "c": 6.468}, "sites": [["Hf", "4c", 0.2479, 0.25, 0.109], ["O", "4c", 0.3602, 0.25, 0.4244], ["O", "4c", 0.4775, 0.25, 0.8404]], "relaxed_in": "r²SCAN", "starting_structure": "a calculated one from the Materials Project"}, "values": {"filled_shells": {"Hf 5d": {"electrons_per_atom": 1.7, "centre_eV": -3.61, "lower_mark_eV": -5.5, "upper_mark_eV": -1.3}, "O 2p": {"electrons_per_atom": 4.9, "centre_eV": -2.62, "lower_mark_eV": -5.1, "upper_mark_eV": -0.6}}, "shares_within_0.3_eV_of_the_valence_band_top_percent": {"O 2p": 96, "Hf 5d": 2, "the rest": 2}, "shares_within_0.3_eV_of_the_conduction_band_bottom_percent": {"Hf 5d": 82, "O 2p": 4, "the rest": 14}, "shares_of_the_highest_filled_state_percent": {"O 2p": 97, "Hf 5d": 1, "the rest": 2}, "shares_of_the_lowest_empty_state_percent": {"Hf 5d": 80, "O 2p": 4, "the rest": 15}}, "ground_state": {"method": "r²SCAN", "program": "our DFT code", "energy_above_hull_meV_per_atom": 116, "magnetic_order": "none"}, "notes_on_the_results": {"notes": ["The remaining notes are on the crystal's structure and ground state.", "The crystal lies 116 meV per atom above another structure of this formula, a measured one (COD 1528988) in space group P2_1/c."]}, "run_times": {"this_property": ["Our DFT code, r²SCAN single point with density of states (12 atoms, 160 k-points, 1,530-point k-mesh for the density of states): 33 s on 16 vCPUs (Intel Xeon)."]}}